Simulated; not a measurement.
{"formula": "Ba4Ag", "space_group": "Pm-3m", "property": "plasma frequency and Fermi velocity", "method": {"name": "r²SCAN", "program": "The DFT code and BoltzTraP2 26.3.1", "known_error": "In our tests on 28 metals, its plasma frequencies missed the measured ones by 13% in the median and were mostly too high, most of all in the magnets Fe and FeSn, at 1.7 and 2.6 times the measured."}, "notes": ["BoltzTraP2 interpolated the bands from 489 irreducible k-points. The sums over the Fermi surface are at 300 K, without spin–orbit coupling. The plasma frequency is Drude's, unscreened. All electrons are taken to have one mean free path λ, which isn't calculated. Correlations that make electrons heavier are left out.", "The remaining notes are on the crystal's structure and ground state.", "Another structure of this formula, one from Alexandria in space group I4/m, lies 23 meV per atom below the crystal."], "structure": {"cell": {"a": 6.663}, "sites": [["Ba", "1a", 0, 0, 0], ["Ba", "3c", 0, 0.5, 0.5], ["Ag", "1b", 0.5, 0.5, 0.5]], "relaxed_in": "r²SCAN", "starting_structure": "a calculated one from the Alexandria database"}, "values": {"plasma_frequency_eV": 1.97, "rms_fermi_velocity_1e5_m_per_s": 3.62, "resistivity_times_mean_free_path_1e-16_ohm_m2": 47.9}, "ground_state": {"method": "r²SCAN", "program": "dft", "energy_above_hull_meV_per_atom": 37, "magnetic_order": "none"}, "notes_on_the_results": {"notes": ["On their own k-mesh, these sums have 0.67 states per eV and atom at the Fermi level."]}, "run_times": {"this_property": ["r²SCAN single point with band energies, 3 runs (5 atoms, 256 k-points): from 7 s (bands at 40 k-points) to 11 s (bands at 19 k-points) on 4 vCPUs (AMD EPYC), summing to 27 s.", "r²SCAN single point with band energies, 6 runs (5 atoms, 256 k-points): from 7 s (bands at 204 k-points) to 14 s (bands at 320 k-points) on 16 vCPUs (AMD EPYC), summing to 64 s.", "BoltzTraP2, band interpolation and Boltzmann transport, 5 runs (5 atoms, 4 bands): from 2 s (40 irreducible k-points) to 6 s (489 irreducible k-points) on 4 vCPUs (Intel Xeon), summing to 19 s.", "Together these used 20 vCPU-minutes."]}}